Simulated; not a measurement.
{"material": "amorphous B₅₅Si₄₅ oxide", "family": "silicate glasses and oxynitrides", "design": {"base": "B", "second": "Si", "second_percent": 45, "third": null, "third_percent": 0, "fourth": null, "fourth_percent": 0, "nitrogen": 0}, "nominal_atomic_percent": {"B": 20.18, "O": 63.3, "Si": 16.51}, "method": "One cell of this glass, which learned potentials quenched from the melt and DFT then relaxed. One cell's values scatter about the glass's. Springs kept the hot anions from pairing. So fast a quench leaves more disorder than a real glass has, and the composition may really crystallise or unmix. VASP then calculated the cells in r²SCAN+rVV10 at one k-point, without spin. A learned potential proposes how the ions follow a strain or a field, and directions in which it slides are pinned. That can leave one cell's modulus a fifth too high. The moduli are Voigt's averages, an upper bound. Neighbours are counted within 1.32 times the cation's usual distance to its three nearest anions, and their means are over the cations. The mean bond length averages each kind of bond's median. The formation energy is from the elements' crystals and molecules, with no correction. The electrons' responses are plain r²SCAN's. The spectrum is of independent electrons on a finer mesh, with the empty bands raised by HSE06's shift. Tauc's line is fitted where α is 30,000 to 200,000 per cm, and no gap is given where it ends well below the cells' lowest transitions. The index is at 633 nm, from ε∞ in a finite field, with that spectrum's dispersion.", "check_against_measurements": {"summary": "Against measurements on dense films and bulk glasses of oxides and oxynitrides, this method's mean error, and its root-mean-square error in a change, were: density 1% low and 5% (45 cases); Young's modulus 18% low and 21% (29 cases); index 1% high and 3% (34 cases); dielectric constant κ 3% low and 37% (76 cases); Tauc gap 13% low and 23% (31 cases, and 1 with no value). Over amorphous materials of all sorts, they were 1% high and 2% for 50 bond lengths, and 1% high and 13% for 53 coordination numbers. No formation energy or thermal conductivity was compared.", "properties": {"density": {"bar": "met", "least_change_taken_as_resolved": "12%"}, "Young's modulus": {"bar": "missed, with an error in a change of 21% (23% among films), against a bar of 11% and 64% for predicting no change", "least_change_taken_as_resolved": "26%"}, "refractive index": {"bar": "missed, with an error in a change of 4.1% among films, against a bar of 3.5% and 19% for predicting no change", "least_change_taken_as_resolved": "7%"}, "dielectric constant κ": {"bar": "missed, with an error in a change of 37% (45% among films), against a bar of 15% and 90% for predicting no change", "least_change_taken_as_resolved": "57%"}, "Tauc gap": {"bar": "missed, with an error in a change of 23%, against a bar of 9% and 39% for predicting no change", "least_change_taken_as_resolved": "26%"}, "mean bond length": {"bar": "missed, with an error in a change of 2.7% among films, against a bar of 2% and 22% for predicting no change", "least_change_taken_as_resolved": "4%"}, "mean coordination number": {"bar": "missed, with an error in a change of 13% (15% among films), against a bar of 10% and 69% for predicting no change", "least_change_taken_as_resolved": "17%"}}}, "atoms_in_the_cell": {"B": 20, "O": 62, "Si": 16}, "density_g_per_cm3": 2.063, "youngs_modulus_gpa": 38.679, "mean_coordination": 3.5, "mean_bond_length_angstrom": 1.495, "formation_energy_ev_per_atom": -2.725, "bulk_modulus_gpa": 25.902, "shear_modulus_gpa": 15.458, "failures": [], "structure_from_the_learned_potential": {"cubic_cell_side_angstrom": 11.084, "positions_angstrom": {"B": [[8.215, 2.087, 1.214], [7.544, 0.334, 8.357], [5.313, 2.796, 5.451], [3.17, 8.058, 8.047], [7.845, 10.705, 3.974], [10.085, 2.524, 6.332], [6.002, 1.62, 0.496], [5.591, 5.917, 0.135], [1.367, 1.656, 2.973], [4.197, 8.457, 2.898], [0.841, 8.235, 7.41], [1.666, 0.38, 5.16], [8.983, 8.255, 4.105], [4.756, 4.206, 7.435], [0.71, 0.982, 7.298], [2.409, 1.073, 9.252], [4.343, 6.101, 9.02], [10.839, 8.574, 2.515], [7.805, 1.866, 5.298], [9.925, 8.75, 0.385]], "O": [[8.115, 8.041, 6.944], [7.255, 10.318, 2.826], [6.633, 5.081, 4.189], [4.881, 5.517, 10.103], [5.174, 0.479, 3.484], [2.998, 0.062, 4.946], [8.297, 5.42, 2.209], [1.14, 3.173, 0.394], [4.208, 8.629, 4.261], [2.847, 1.55, 2.775], [5.018, 3.072, 8.065], [5.066, 5.647, 1.367], [8.991, 5.044, 10.893], [3.687, 0.961, 8.743], [9.551, 8.771, 2.939], [9.194, 7.602, 0.373], [6.247, 0.769, 8.305], [1.852, 8.252, 8.334], [9.186, 5.042, 4.576], [9.904, 7.868, 5.089], [1.18, 8.228, 6.08], [0.747, 0.994, 1.828], [5.457, 2.143, 10.448], [10.64, 8.147, 7.886], [6.88, 2.423, 1.195], [2.424, 5.067, 1.756], [0.924, 1.027, 4.248], [1.232, 0.071, 6.438], [6.797, 6.52, 11.038], [9.17, 3.001, 1.505], [7.883, 7.371, 3.963], [10.709, 1.144, 10.514], [1.053, 3.088, 3.041], [8.37, 0.653, 9.374], [4.893, 9.3, 2.081], [11.048, 8.806, 1.189], [3.492, 7.441, 2.34], [0.752, 8.126, 3.373], [8.283, 9.683, 4.857], [5.117, 4.189, 6.022], [8.752, 2.53, 5.963], [5.694, 0.349, 0.879], [1.363, 1.358, 8.424], [9.546, 9.797, 10.681], [5.302, 6.804, 5.735], [7.988, 10.661, 7.297], [0.542, 5.942, 5.038], [10.84, 3.63, 6.088], [3.718, 8.523, 6.903], [6.008, 9.355, 6.062], [8.041, 0.904, 4.354], [9.767, 5.841, 6.99], [3.917, 7.383, 8.993], [6.501, 2.237, 5.548], [4.187, 2.378, 4.915], [10.546, 1.491, 7.051], [8.575, 6.844, 9.056], [2.215, 0.977, 10.586], [10.881, 5.003, 1.723], [4.067, 5.346, 3.805], [4.204, 5.348, 7.853], [8.559, 0.81, 0.873]], "Si": [[8.03, 5.777, 3.742], [8.364, 6.515, 10.606], [5.251, 5.473, 4.864], [3.768, 1.087, 3.965], [1.134, 4.055, 1.771], [9.372, 4.6, 1.323], [3.719, 5.84, 2.271], [9.313, 7.224, 7.682], [0.381, 7.555, 4.849], [5.754, 10.652, 2.293], [9.352, 0.312, 10.634], [0.917, 1.554, 0.341], [10.364, 5.114, 5.665], [7.587, 9.418, 6.362], [4.789, 8.353, 5.729], [5.094, 1.693, 8.95]]}}, "structure_relaxed_by_dft": {"cubic_cell_side_angstrom": 11.008, "positions_angstrom": {"B": [[8.083, 1.993, 1.226], [7.661, 0.376, 8.302], [5.767, 2.821, 5.55], [3.075, 8.04, 7.95], [7.556, 10.642, 3.84], [10.343, 2.431, 6.148], [5.917, 1.605, 0.485], [5.463, 5.871, 0.113], [1.396, 1.914, 3.325], [4.051, 8.375, 2.81], [0.752, 8.276, 7.332], [1.723, 0.492, 5.362], [8.864, 8.302, 3.96], [4.692, 4.128, 7.353], [0.851, 0.965, 7.532], [2.531, 0.855, 9.496], [4.216, 6.025, 8.917], [10.744, 8.626, 2.4], [8.001, 1.828, 5.141], [9.794, 8.588, 0.299]], "O": [[7.977, 8.003, 6.797], [6.978, 10.172, 2.721], [6.551, 5.108, 4.095], [4.739, 5.46, 10.02], [4.794, 0.449, 3.084], [3.016, 0.148, 5.01], [8.152, 5.338, 2.079], [1.156, 2.964, 0.514], [4.159, 8.668, 4.152], [2.858, 2.215, 3.396], [4.953, 2.971, 7.947], [4.959, 5.614, 1.359], [8.759, 4.886, 10.68], [3.768, 0.833, 8.875], [9.448, 8.852, 2.806], [9.152, 7.389, 0.308], [6.369, 0.828, 8.369], [1.76, 8.257, 8.261], [9.107, 5.051, 4.427], [9.779, 7.916, 4.953], [1.094, 8.298, 6.002], [1.137, 0.952, 2.216], [5.468, 2.278, 10.395], [10.469, 8.167, 7.792], [6.747, 2.305, 1.345], [2.331, 4.965, 1.745], [0.947, 1.297, 4.606], [1.347, 0.073, 6.624], [6.662, 6.487, 10.911], [9.06, 2.909, 1.447], [7.803, 7.375, 3.772], [10.805, 0.771, 10.872], [0.739, 3.187, 3.11], [8.615, 0.684, 9.22], [4.703, 9.125, 1.87], [10.947, 8.745, 1.058], [3.313, 7.316, 2.395], [0.729, 8.239, 3.286], [8.134, 9.681, 4.719], [5.169, 4.156, 5.975], [9.284, 1.885, 5.458], [5.611, 0.279, 0.642], [1.401, 1.039, 8.769], [9.289, 9.601, 10.548], [5.192, 6.804, 5.647], [7.978, 10.621, 7.197], [0.525, 6.018, 4.885], [10.807, 3.686, 5.909], [3.625, 8.53, 6.814], [5.908, 9.378, 5.989], [7.514, 0.934, 4.212], [9.685, 5.853, 6.835], [3.812, 7.31, 8.862], [7.093, 2.727, 5.713], [4.886, 1.962, 5.118], [10.822, 1.787, 7.249], [8.417, 6.773, 8.901], [2.422, 0.772, 10.851], [10.722, 4.956, 1.493], [3.977, 5.226, 3.8], [4.086, 5.242, 7.764], [8.393, 0.732, 0.804]], "Si": [[7.938, 5.777, 3.599], [8.214, 6.404, 10.444], [5.184, 5.446, 4.816], [3.844, 1.201, 4.102], [1.014, 4.009, 1.76], [9.207, 4.503, 1.188], [3.613, 5.737, 2.276], [9.178, 7.205, 7.552], [0.343, 7.635, 4.742], [5.529, 10.5, 2.058], [9.341, 0.208, 10.606], [1.101, 1.335, 0.659], [10.298, 5.142, 5.502], [7.495, 9.415, 6.253], [4.692, 8.367, 5.635], [5.126, 1.677, 8.936]]}}, "run_times": ["melt and quench on the learned potential PET-MAD-S 1.6, 6 runs (98 to 101 atoms): 3,330 to 10,803 s each on 4 vCPUs (AMD EPYC, Intel Xeon).", "r²SCAN+rVV10 relaxation in VASP, 6 runs (98 to 101 atoms): 198 to 913 s each on 16 vCPUs (AMD EPYC, Intel Xeon).", "r²SCAN response to a field in VASP, 4 runs (98 to 101 atoms): 693 to 1,843 s each on 16 vCPUs (AMD EPYC, Intel Xeon).", "r²SCAN+rVV10 force constants in VASP, 4 runs (98 to 101 atoms): 556 to 1,531 s each on 16 vCPUs (AMD EPYC).", "r²SCAN+rVV10 elastic constants in VASP, 6 runs (98 to 101 atoms): 639 to 1,144 s each on 16 vCPUs (AMD EPYC, Intel Xeon).", "HSE06 levels in VASP, 4 runs (98 to 101 atoms): 91 to 168 s each on 16 vCPUs (AMD EPYC, Intel Xeon).", "r²SCAN optical spectrum in VASP, 4 runs (98 to 101 atoms): 321 to 542 s each on 16 vCPUs (AMD EPYC, Intel Xeon).", "r²SCAN response to a field in VASP (again, by damped steps, as the Born charges had missed their sum rule), 3 runs (98 to 101 atoms): 947 to 5,569 s each on 16 vCPUs (AMD EPYC, Intel Xeon)."]}